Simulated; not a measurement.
{"formula": "Cs2RbSnSb2", "space_group": "Ibam", "property": "band gap", "method": {"name": "HSE06, without phonons or spin–orbit coupling, but for the values that name the coupling", "program": "dft", "known_error": "In our tests HSE06 closed several narrow gaps, of up to 0.3 eV, and an optical one of 0.75 eV. A zero can also be false where the real crystal has a lower symmetry."}, "structure": {"cell": {"a": 8.336, "b": 16.845, "c": 7.636}, "sites": [["Cs", "8j", 0.2412, 0.3272, 0], ["Rb", "4a", 0, 0, 0.25], ["Sn", "4b", 0.5, 0, 0.25], ["Sb", "8j", 0.1931, 0.5998, 0]], "relaxed_in": "r²SCAN+rVV10", "starting_structure": "a calculated one from the Alexandria database"}, "values": {"band_gap_eV": 0.0, "band_gap_with_spin_orbit_eV": 0.0}, "ground_state": {"method": "r²SCAN+rVV10", "program": "dft", "energy_above_hull_meV_per_atom": 75, "band_gap_eV": 0.0, "band_gap_with_spin_orbit_eV": 0.0, "magnetic_order": "none"}, "notes_on_the_results": {"notes": ["When HSE06 is made self-consistent with spin–orbit coupling, there is still no gap."]}, "run_times": {"this_property": ["HSE06 single point with band energies (12 atoms, 32 k-points, bands at 5 k-points): 30 s on 32 vCPUs (Intel Xeon).", "r²SCAN+SOC single point with band energies (12 atoms, 48 k-points, with a search for the band edges over many further k-points): 45 s on 16 vCPUs (AMD EPYC).", "HSE06+SOC single point with band energies (12 atoms, 32 k-points, bands at 2 k-points): 7.9 min on 16 vCPUs (Intel Xeon).", "r²SCAN single point (12 atoms, 16 k-points): 12 s on 4 vCPUs (Intel Xeon).", "r²SCAN single point (12 atoms, 200 k-points): 12 s on 16 vCPUs (Intel Xeon).", "r²SCAN single point with band energies (12 atoms, 96 k-points, bands at 77 k-points): 26 s on 16 vCPUs (Intel Xeon).", "Together these used 2.7 vCPU-hours."]}}